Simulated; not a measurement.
{"formula": "Ba2La2MnW2O12", "space_group": "R-3m", "property": "electronic permittivity and Born charges", "method": {"name": "HSE06 perturbation theory, with the ions held, on the structure from r²SCAN+U (U = 1.7 eV on Mn and 3 eV on W), in its magnetic order and averaged over that order's domains", "program": "dft", "known_error": "In our tests of HSE06 on 15 magnetic insulators, beside four in which it gave no value or didn't finish, the electronic permittivity was typically 6% from the measured one, and no crystal's mean error was much over 10%, except in two compounds of Eu, whose values were 20 and 51% too high."}, "notes": ["The indices and the reflectance, at normal incidence, hold well below the gap and above the vibrations, and the polarisability is by Clausius and Mossotti's relation. A single permittivity is a mean over directions, and the single index and the reflectance follow from the mean electronic permittivity. The principal indices are listed lowest first, and the birefringence is their spread.", "Tensors have x along a and y in the plane of a and b, and a Born tensor is that of the atom at its site's listed position, with a row for each direction of the field. An element's sites are numbered in the structure's order.", "The values leave out spin–orbit coupling.", "The remaining notes are on the crystal's structure and ground state.", "In our tests on oxides of divalent Mn or Ni, the gap in r²SCAN with a U was mostly too narrow, by up to 1.8 eV.", "r²SCAN+U can choose the wrong magnetic order, or give one to a crystal that really has none."], "caution": "Some of these results are doubtful; see the notes after them.", "values": {"electronic_permittivity": 4.54, "refractive_index": 2.13, "principal_refractive_indices": [2.061, 2.166, 2.166], "birefringence": 0.105, "reflectance_below_the_gap": 0.131, "electronic_polarisability_Å3_per_formula_unit": 33.4, "electronic_permittivity_tensor": [[4.69, 0, 0], [0, 4.69, 0], [0, 0, 4.25]], "born_charges_e": [{"site": "Ba", "mean": 3.14, "tensor": [[3.01, 0, 0], [0, 3.01, 0], [0, 0, 3.41]]}, {"site": "La", "mean": 4.13, "tensor": [[4.34, 0, 0], [0, 4.34, 0], [0, 0, 3.7]]}, {"site": "Mn", "mean": 2.64, "tensor": [[3.05, 0, 0], [0, 3.05, 0], [0, 0, 1.81]]}, {"site": "W", "mean": 6.57, "tensor": [[6.95, 0, 0], [0, 6.95, 0], [0, 0, 5.82]]}, {"site": "O1", "mean": -2.57, "tensor": [[-2.97, 0.48, -0.68], [0.48, -2.41, 0.39], [-0.56, 0.32, -2.34]]}, {"site": "O2", "mean": -2.48, "tensor": [[-3.04, 0.78, -0.62], [0.78, -2.13, 0.36], [-0.94, 0.54, -2.27]]}]}, "structure": {"cell": {"a": 5.719, "c": 27.394}, "sites": [["Ba", "6c", 0, 0, 0.1336], ["La", "6c", 0, 0, 0.2942], ["Mn", "3a", 0, 0, 0], ["W", "6c", 0, 0, 0.4202], ["O", "18h", 0.1517, 0.8483, 0.6277], ["O", "18h", 0.1655, 0.8345, 0.4513]], "relaxed_in": "r²SCAN+U (U = 1.7 eV on Mn and 3 eV on W)", "starting_structure": "a calculated one from the Materials Project"}, "ground_state": {"method": "r²SCAN+U", "program": "dft", "energy_above_hull_meV_per_atom": 41, "magnetic_order": "antiferromagnetic"}, "notes_on_the_results": {"notes": ["The field's k-mesh was a little too coarse. So HSE06's response is corrected by half of the change that PBEsol+U shows from that mesh to a converged one, since HSE06's electronic permittivity changed by about that share in our tests. Uncorrected, the mean electronic permittivity is 4.50.", "The structure's stability wasn't tested in HSE06. In r²SCAN+U a vibration at Γ is imaginary, at 198i cm⁻¹."]}, "run_times": {"this_property": ["HSE06 single point (38 atoms, 9 k-points, spin-polarised): 61 s on 16 vCPUs (AMD EPYC).", "HSE06 DFPT permittivity and Born charges with their ground state (38 atoms, 9 k-points, spin-polarised): 56 min on 32 vCPUs (Intel Xeon).", "PBEsol+U single point (38 atoms, 16 k-points, spin-polarised): 37 s on 4 vCPUs (AMD EPYC).", "PBEsol+U single point (38 atoms, 80 k-points, spin-polarised): 22 s on 16 vCPUs (AMD EPYC).", "PBEsol+U single point with band energies, 2 runs (38 atoms, 80 k-points, spin-polarised): 43 s (bands at 35 k-points) and 57 s (bands at 63 k-points) on 16 vCPUs (AMD EPYC).", "PBEsol+U DFPT permittivity and Born charges with their ground state (38 atoms, 9 k-points, spin-polarised): 2.9 min on 16 vCPUs (AMD EPYC).", "PBEsol+U DFPT permittivity and Born charges with their ground state (38 atoms, 36 k-points, 48-point k-mesh for the field's response in a reduced basis, spin-polarised): 10 min on 32 vCPUs (AMD EPYC).", "Together these used 37 vCPU-hours."]}}